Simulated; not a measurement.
{"formula": "CaTi3(BO3)4", "space_group": "C2", "property": "electric field gradients and quadrupole couplings", "method": {"name": "r²SCAN+U (U = 1.4 eV on Ti)", "program": "dft", "known_error": "In our tests on 74 crystals, none a known magnet or with a U, 83 quadrupole couplings lay typically 10% from the measured ones, but small ones can be far off, and in four salts with nearly degenerate d orbitals Fe's Mössbauer splittings were mostly 1.6 to 3 times too large."}, "notes": ["The gradients are for atoms at rest. Vzz is the tensor's principal value of largest size. A coupling is the size of eQVzz/h, for the isotope's tabulated quadrupole moment Q (Stone, IAEA, INDC(NDS)-0833, 2021). A site's number counts its element's sites in the structure's order.", "The gradients are those of the magnetic state, whose order, uneven filling of the orbitals or slight distortion can give a site a gradient or an asymmetry that the structure's symmetry forbids. Where it makes a site's atoms differ, the largest is given. An NQR line leaves out the hyperfine field of that order, which would split it.", "The remaining notes are on the crystal's structure and ground state.", "r²SCAN+U can choose the wrong magnetic order, or give one to a crystal that really has none.", "A U can give moments to a compound with one d electron that really has none, as it does the metal SrVO₃, and VO₂, whose ions really pair.", "With a U, an order of the d orbitals can distort a crystal far more than it really does."], "caution": "Some of these results are doubtful; see the notes after them.", "values": {"sites": {"Ca": {"Vzz_1e21_V_per_m2": -2.46, "asymmetry": 0.77, "isotope": "43Ca", "quadrupole_coupling_size_MHz": 2.43, "highest_NQR_line_MHz": 0.487}, "Ti1": {"Vzz_1e21_V_per_m2": 0.83, "asymmetry": 0.55, "isotope": "49Ti", "quadrupole_coupling_size_MHz": 4.93, "highest_NQR_line_MHz": 1.02}, "Ti2": {"Vzz_1e21_V_per_m2": 6.81, "asymmetry": 0.36, "isotope": "49Ti", "quadrupole_coupling_size_MHz": 40.7, "highest_NQR_line_MHz": 8.6}, "B1": {"Vzz_1e21_V_per_m2": 2.74, "asymmetry": 0.1, "Vzz_axis": "at 89° to its shortest bond (to O)", "isotope": "11B", "quadrupole_coupling_size_MHz": 2.69, "highest_NQR_line_MHz": 1.34}, "B2": {"Vzz_1e21_V_per_m2": 2.82, "asymmetry": 0.14, "Vzz_axis": "at 90° to its shortest bond (to O)", "isotope": "11B", "quadrupole_coupling_size_MHz": 2.77, "highest_NQR_line_MHz": 1.39}, "B3": {"Vzz_1e21_V_per_m2": 2.69, "asymmetry": 0.2, "Vzz_axis": "at 89° to its shortest bond (to O)", "isotope": "11B", "quadrupole_coupling_size_MHz": 2.64, "highest_NQR_line_MHz": 1.33}, "O1": {"Vzz_1e21_V_per_m2": -7.53, "asymmetry": 0.47, "isotope": "17O", "quadrupole_coupling_size_MHz": 4.66, "highest_NQR_line_MHz": 1.35}, "O2": {"Vzz_1e21_V_per_m2": -5.62, "asymmetry": 0.87, "isotope": "17O", "quadrupole_coupling_size_MHz": 3.48, "highest_NQR_line_MHz": 0.941}, "O3": {"Vzz_1e21_V_per_m2": -6.39, "asymmetry": 0.9, "isotope": "17O", "quadrupole_coupling_size_MHz": 3.95, "highest_NQR_line_MHz": 1.06}, "O4": {"Vzz_1e21_V_per_m2": -5.93, "asymmetry": 0.94, "isotope": "17O", "quadrupole_coupling_size_MHz": 3.67, "highest_NQR_line_MHz": 0.98}, "O5": {"Vzz_1e21_V_per_m2": -6.07, "asymmetry": 0.83, "isotope": "17O", "quadrupole_coupling_size_MHz": 3.76, "highest_NQR_line_MHz": 1.02}, "O6": {"Vzz_1e21_V_per_m2": 6.02, "asymmetry": 0.71, "isotope": "17O", "quadrupole_coupling_size_MHz": 3.72, "highest_NQR_line_MHz": 1.03}, "O7": {"Vzz_1e21_V_per_m2": 5.73, "asymmetry": 0.9, "isotope": "17O", "quadrupole_coupling_size_MHz": 3.55, "highest_NQR_line_MHz": 0.953}}}, "structure": {"cell": {"a": 7.598, "b": 9.569, "c": 6.117, "beta": 112.7}, "sites": [["Ca", "2a", 0, 0, 0], ["Ti", "2a", 0, 0.4435, 0], ["Ti", "4c", 0.2248, 0.7671, 0.5489], ["B", "2b", 0, 0.0457, 0.5], ["B", "2b", 0, 0.4917, 0.5], ["B", "4c", 0.2197, 0.72, 0.0553], ["O", "2b", 0, 0.6331, 0.5], ["O", "2b", 0, 0.9013, 0.5], ["O", "4c", 0.0592, 0.4198, 0.3442], ["O", "4c", 0.0865, 0.1126, 0.3708], ["O", "4c", 0.1702, 0.7973, 0.2076], ["O", "4c", 0.193, 0.5763, 0.0296], ["O", "4c", 0.1973, 0.2854, 0.0829]], "relaxed_in": "r²SCAN+U (U = 1.4 eV on Ti)", "starting_structure": "a calculated one from the Alexandria database"}, "ground_state": {"method": "r²SCAN+U", "program": "dft", "energy_above_hull_meV_per_atom": 13, "magnetic_order": "antiferromagnetic", "kind_of_order_is_decided_in_this_method": false}, "notes_on_the_results": {"notes": ["By Löwdin's projections, B1's p orbital along the axis of Vzz holds 0.52 electrons, and the two across it 0.64 each on average; B2's p orbital along the axis of Vzz holds 0.49 electrons, and the two across it 0.63 each on average; B3's p orbital along the axis of Vzz holds 0.51 electrons, and the two across it 0.64 each on average. These counts move charge from anions to cations, so they compare only between sites with like neighbours, and to about 0.03 electron. In our tests an imbalance of under 0.2 electron followed the gradient poorly.", "Where the asymmetry is near 1, Vzz's sign and axis say little.", "The remaining notes are on the crystal's structure and ground state.", "The crystal's relaxation began in space group R32 with 20 atoms in the primitive cell, and didn't keep that symmetry.", "Against the structure on which the magnetic orders were first compared, the lowest one's relaxation shifts atoms by up to 0.10 Å.", "The electrons with a U may settle in several states, and this is the lowest that a search found in this cell."]}, "run_times": {"this_property": ["r²SCAN+U single point with electric field gradients (40 atoms, 256 k-points, spin-polarised): 4.8 min on 16 vCPUs (AMD EPYC).", "r²SCAN+U single point (40 atoms, 256 k-points, spin-polarised): 4.9 min on 16 vCPUs (AMD EPYC).", "Together these used 2.6 vCPU-hours."]}}